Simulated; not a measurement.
{"formula": "BaPb2S3", "space_group": "Immm", "property": "orbital make-up of the electronic states", "method": {"name": "r²SCAN+rVV10, with Löwdin's projections of the states", "program": "our DFT code", "known_error": "In our tests on 61 crystals, our DFT code and VASP agreed within 0.05 eV on a centre and 1 point on a share nine times in ten, but another choice of orbitals often changes a share by 10 to 60% of itself, and typically moves a centre by 0.1 eV, or by 0.3 for an early metal's d and 0.7 for a metal's p."}, "notes": ["Our DFT code projects the states on free atoms' orbitals, made orthogonal by Löwdin's method, and our own script averages over energy, so counts and shares are approximate.", "A shell's centre is the mean energy of the middle 80% of its filled states, over all its element's atoms, and its marks are the means around their 10% and 90% points. Its count includes its share of the bonds, so a formally empty shell has one too.", "Energies are from the valence-band top, and states are counted down to −17 eV. A shell may have gaps between its marks, so its centre is a mean and needn't be a level. Weight in a distant band can pull a mark far out, and the centre too.", "The shares of the highest filled and the lowest empty state are means over any states that are degenerate with them. Those within 0.3 eV can differ, since a flatter band nearby can outweigh that state.", "The rest of the states lies in shells that aren't named, such as most elements' outer s, or in no orbital, as between the atoms. Most metals' empty p shells aren't projected on, so their neighbours' counts and shares take in part of that weight.", "The empty d shell of Ba is projected on for the shares, and not for the counts.", "The d shell of Ba is wide enough to take in part of the neighbours' states, so its weight in the filled states can be too high.", "These states are calculated without spin–orbit coupling, which would split Ba 5p and Pb 6p.", "The remaining notes are on the crystal's structure and ground state.", "Without spin–orbit coupling, the gap in r²SCAN+rVV10 of a compound of Pb, Bi or Po can be far wider than the real one, as it is in PbTe and Bi₂Te₃.", "With spin–orbit coupling a gap in r²SCAN+rVV10 is usually too narrow, so it needn't be nearer the real one than the gap without."], "structure": {"cell": {"a": 4.299, "b": 6.104, "c": 12.947}, "sites": [["Ba", "2a", 0, 0, 0], ["Pb", "4i", 0, 0, 0.3332], ["S", "2d", 0.5, 0, 0.5], ["S", "4j", 0.5, 0, 0.176]], "relaxed_in": "r²SCAN+rVV10", "starting_structure": "a calculated one from the Alexandria database"}, "values": {"filled_shells": {"Ba 5p": {"electrons_per_atom": 6.0, "centre_eV": -12.18, "lower_mark_eV": -13.1, "upper_mark_eV": -10.9}, "Pb 6s": {"electrons_per_atom": 1.9, "centre_eV": -6.92, "lower_mark_eV": -9.0, "upper_mark_eV": -1.2}, "Pb 6p": {"electrons_per_atom": 1.6, "centre_eV": null, "lower_mark_eV": null, "upper_mark_eV": -1.5}, "S 3p": {"electrons_per_atom": 4.9, "centre_eV": -1.89, "lower_mark_eV": -4.2, "upper_mark_eV": -0.7}}, "shares_within_0.3_eV_of_the_valence_band_top_percent": {"S 3p": 64, "Pb 6s": 23, "Ba 5d": 8, "Pb 6p": 3, "the rest": 2}, "shares_within_0.3_eV_of_the_conduction_band_bottom_percent": {"Pb 6p": 72, "S 3p": 7, "Ba 5d": 2, "Pb 6s": 1, "the rest": 18}, "shares_of_the_highest_filled_state_percent": {"S 3p": 65, "Pb 6s": 26, "Ba 5d": 7, "the rest": 2}, "shares_of_the_lowest_empty_state_percent": {"Pb 6p": 80, "S 3p": 2, "the rest": 18}}, "ground_state": {"method": "r²SCAN+rVV10", "program": "our DFT code", "energy_above_hull_meV_per_atom": 10, "magnetic_order": "none"}, "notes_on_the_results": {"notes": ["Part of Pb 6p lies far down, among the s bands, which pull its lower mark down to −12.1 eV, and can pull its centre too, which comes out at −3.68 eV, so neither is given as a value.", "The highest energy at which Ba 5p holds most of the states is −11.94 eV, with no empty range between that and the next filled states."]}, "run_times": {"this_property": ["Our DFT code, r²SCAN+rVV10 single point with density of states, 2 runs (6 atoms, 6×6×6 k-mesh, 14×14×14 k-mesh for the density of states): 10 to 20 s each on 16 vCPUs.", "Of these, the runs added for the analysis of the shells (methods run: r²SCAN+rVV10) used 2.7 vCPU-minutes.", "Of these, the runs added for the analysis of the band edges (methods run: r²SCAN+rVV10) used 5.3 vCPU-minutes.", "A calculation may also rest on runs that weren't added for it."]}}